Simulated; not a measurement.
{"formula": "Tl4PaU3S12", "space_group": "Im-3m", "property": "orbital make-up of the electronic states", "method": {"name": "r²SCAN+rVV10, with Löwdin's projections of the states", "program": "our DFT code", "known_error": "In our tests on 61 crystals, our DFT code and VASP agreed within 0.05 eV on a centre and 1 point on a share nine times in ten, but another choice of orbitals often changes a share by 10 to 60% of itself, and typically moves a centre by 0.1 eV, or by 0.3 for an early metal's d and 0.7 for a metal's p."}, "notes": ["Our DFT code projects the states on free atoms' orbitals, made orthogonal by Löwdin's method, and our own script averages over energy, so counts and shares are approximate.", "A shell's centre is the mean energy of the middle 80% of its filled states, over all its element's atoms, and its marks are the means around their 10% and 90% points. Its count includes its share of the bonds, so a formally empty shell has one too.", "Energies are from the valence-band top, and states are counted down to −12 eV, or −17 for Tl 6s, Tl 6p, Pa 6d, U 6d and S 3p. A shell may have gaps between its marks, so its centre is a mean and needn't be a level. Weight in a distant band can pull a mark far out, and the centre too.", "In reality the 5f states of Pa and U are much changed by spin–orbit coupling and by correlation, which are left out, so their figures are only a rough guide.", "The shares of the highest filled and the lowest empty state are means over any states that are degenerate with them. Those within 0.3 eV can differ, since a flatter band nearby can outweigh that state.", "The rest of the states lies in shells that aren't named, such as most elements' outer s, or in no orbital, as between the atoms. Most metals' empty p shells aren't projected on, so their neighbours' counts and shares take in part of that weight.", "The d shells of Pa and U are wide enough to take in part of the neighbours' states, so their weight in the filled states can be too high.", "These states are calculated without spin–orbit coupling, which would split Tl 6p.", "The remaining notes are on the crystal's structure and ground state.", "Few compounds of Pa have been made, so a missing competing phase is likelier than usual.", "A partly filled 5f shell has several states in r²SCAN, and a calculation can end in one that is up to 0.1 eV per atom above the lowest, with another gap and another ranking of the magnetic orders.", "The ground state's moments on uranium are the spins alone, without the orbital moments that spin–orbit coupling brings. The real moments on uranium, and their order, may be quite different, or they may vanish.", "r²SCAN puts the filled 5f levels of uranium too high and the empty ones too low, so the real gap may be much wider than r²SCAN's.", "The ground state's band edges weren't searched for again with spin–orbit coupling, so its gap with that may be too wide. The ground state's two gaps alone don't show whether spin–orbit coupling has inverted the bands.", "With spin–orbit coupling a gap in r²SCAN+rVV10 is usually too narrow, unless the bands are inverted, so it needn't be nearer the real one than the gap without.", "r²SCAN+rVV10 can choose the wrong magnetic order, or give one to a crystal that really has none."], "caution": "The crystal's structure or ground state is in some doubt; see the notes after the results.", "values": {"filled_shells": {"Tl 6s": {"electrons_per_atom": 2.0, "centre_eV": -4.15, "lower_mark_eV": -5.1, "upper_mark_eV": -1.6}, "Tl 6p": {"electrons_per_atom": 0.6, "centre_eV": null, "lower_mark_eV": null, "upper_mark_eV": -1.4}, "Pa 6d": {"electrons_per_atom": 2.8, "centre_eV": null, "lower_mark_eV": null, "upper_mark_eV": -1.9}, "Pa 5f": {"electrons_per_atom": 1.7, "centre_eV": -1.65, "lower_mark_eV": -3.8, "upper_mark_eV": -0.9}, "U 6d": {"electrons_per_atom": 2.7, "centre_eV": null, "lower_mark_eV": null, "upper_mark_eV": -1.9}, "U 5f": {"electrons_per_atom": 2.9, "centre_eV": -1.06, "lower_mark_eV": -2.5, "upper_mark_eV": -0.1}, "S 3p": {"electrons_per_atom": 4.4, "centre_eV": -2.05, "lower_mark_eV": -3.7, "upper_mark_eV": -0.8}}, "shares_within_0.3_eV_of_the_valence_band_top_percent": {"U 5f": 67, "S 3p": 31}, "shares_within_0.3_eV_of_the_conduction_band_bottom_percent": {"U 5f": 75, "S 3p": 9, "Pa 5f": 8, "U 6d": 2, "Pa 6d": 1, "Tl 6p": 1, "the rest": 4}, "shares_of_the_highest_filled_state_percent": {"S 3p": 100}, "shares_of_the_lowest_empty_state_percent": {"U 5f": 72, "Pa 5f": 18, "S 3p": 4, "the rest": 5}}, "structure": {"cell": {"a": 10.354}, "sites": [["Tl", "8c", 0.25, 0.25, 0.25], ["Pa", "2a", 0, 0, 0], ["U", "6b", 0, 0.5, 0.5], ["S", "12d", 0.25, 0, 0.5], ["S", "12e", 0.2511, 0, 0]], "relaxed_in": "r²SCAN+rVV10", "starting_structure": "a calculated one from the Alexandria database"}, "ground_state": {"method": "r²SCAN+rVV10", "program": "our DFT code", "energy_above_hull_meV_per_atom": 51, "magnetic_order": "antiferromagnetic", "kind_of_order_is_decided_in_this_method": false}, "notes_on_the_results": {"notes": ["Part of Tl 6p lies far down, among the s bands, which pull its lower mark down to −11.6 eV, and can pull its centre too, which comes out at −3.58 eV, so neither is given as a value.", "Part of Pa 6d lies far down, among the s bands, which pull its lower mark down to −12.0 eV, and can pull its centre too, which comes out at −4.70 eV, so neither is given as a value.", "Part of U 6d lies far down, among the s bands, which pull its lower mark down to −12.0 eV, and can pull its centre too, which comes out at −4.66 eV, so neither is given as a value.", "The remaining notes are on the crystal's structure and ground state.", "Its orders lie further apart than couplings of spins could put them, mostly by their fillings of the 5f orbitals, so the order is in doubt."]}, "run_times": {"this_property": ["Our DFT code, r²SCAN+rVV10 single point with density of states (40 atoms, 3×3×3 k-mesh, 6×6×6 k-mesh for the density of states, spin-polarised): 2.2 min on 16 vCPUs (Intel Xeon)."]}}